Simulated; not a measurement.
{"formula": "GeSi2O6", "space_group": "C2/c", "property": "point defect", "of": {"defect": "interstitial Ge"}, "method": {"name": "HSE06 supercell at one k-point, with the atoms held where r²SCAN left them after a search in PBEsol, and corrected for its size", "program": "VASP 6.6.1, with our DFT code for the band gap and the permittivities, and pydefect 0.10.1 for the correction"}, "notes": ["Charges from +4 to 0 were calculated, in a supercell of 72 atoms whose images lie 10.5 Å apart. There, at one mean-value k-point, away from Γ, VASP relaxed 19 defect structures with PBEsol, and then, with r²SCAN, the best at each charge that the defect held. A relaxation stops, often at its first step in the second functional, once it is predicted to gain under 4 meV more in the first or 8 meV in the second, and that gain is counted. One that runs out of steps may have up to 50 meV left. The size correction (after Kumagai and Oba) uses a static permittivity of 3.7 to 5.1 by axis.", "Only its likeliest places were calculated, so a lower one may have been missed. Only the nearest neighbours are listed, so longer bonds may be left out.", "The remaining notes are on the crystal's structure and ground state.", "The gap in r²SCAN is typically 20 to 30% too narrow, by our tests."], "caution": "Some of these results are doubtful; see the notes after them.", "values": {"host_band_gap_eV": 6.63, "stable_charges": [2, 0], "further_charges_may_be_stable": true, "transition_levels": [{"charges": "+2/0", "above_valence_band_eV": 2.94, "below_conduction_band_eV": 3.69}]}, "structure": {"cell": {"a": 10.458, "b": 10.718, "c": 5.202, "beta": 120.38}, "sites": [["Ge", "4e", 0, 0.2088, 0.25], ["Si", "8f", 0.2117, 0.4201, 0.2928], ["O", "8f", 0.1145, 0.1161, 0.5543], ["O", "8f", 0.1092, 0.297, 0.1539], ["O", "8f", 0.1745, 0.4807, 0.5319]], "relaxed_in": "r²SCAN", "starting_structure": "a calculated one from the Alexandria database"}, "ground_state": {"method": "r²SCAN", "program": "our DFT code", "energy_above_hull_meV_per_atom": 42, "magnetic_order": "none"}, "notes_on_the_results": {"notes": ["VASP then ran HSE06 on four of the defect's structures and on the perfect cell, with the atoms held. Those are the states that were stable in r²SCAN or might become so, and the hybrid hasn't tested any other charge. The valence-band top is the perfect cell's highest level, moved by r²SCAN's step from its k-point to the true top, and the gap of 6.6 eV is HSE06's by our DFT code.", "As the Fermi level rises through the gap, the defect's charge goes from +2 to 0. (+2/0) lies 2.94 eV above the valence-band top and 3.69 eV below the conduction-band bottom. It takes more than one electron at once (negative U), and there the charge +1 lies 0.34 eV higher. No negative state was found to be stable in the gap.", "Counting from the valence-band top, the study from r²SCAN's energies, in the same gap, has (+2/0) at 2.90 eV.", "At a charge of +2, it has 4 O at 2.16 to 2.31 Å. At a charge of 0, it has 3 O at 1.79 to 2.09 Å, and one Ge atom has moved 1.7 Å away from it.", "At a charge of +4 at least one starting structure didn't settle, or rearranged the whole cell, and is left out. No run was made at a negative charge, since the search stops where PBEsol shows no level of the defect's own for more electrons, so such a state isn't ruled out.", "HSE06 often makes so wide a gap too narrow, by a few tenths of an eV or, in the widest, by over 2 eV, so levels may lie further from one edge or both than is given, and one just inside the true gap may be missed.", "The remaining notes are on the crystal's structure and ground state.", "The crystal's relaxation moved far from the starting structure."], "on_the_method": {"known_error": "This sort of defect wasn't checked systematically, but donors' levels deeper than 0.1 eV were 0.3 eV from measured ones on average, and anion vacancies' 0.5 eV."}}, "run_times": {"this_property": ["Our DFT code, r²SCAN single point (18 atoms, 45 k-points): 8 s on 4 vCPUs (Intel Xeon 6975P-C).", "Our DFT code, HSE06 single point (18 atoms, 24 k-points): 36 s on 16 vCPUs (AMD EPYC).", "Our DFT code, r²SCAN single point with band energies (18 atoms, 90 k-points, bands at 4 k-points): 16 s on 4 vCPUs (AMD EPYC).", "Our DFT code, r²SCAN DFPT Γ-point phonons, permittivity and Born charges with their ground state (18 atoms, 45 k-points, further k-points of its own for the field's response): 29 s on 16 vCPUs (AMD EPYC).", "pydefect, finite-size charge corrections, 22 runs: 2 to 3 s each on 4 vCPUs (Intel Xeon), summing to 47 s.", "Its runs, timed or not, include those on the perfect crystal, and the semilocal search for the defect's structures."]}}